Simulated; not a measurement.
{"formula": "C18H24CuN12O10V2", "space_group": "P-1", "property": "relaxed structure and formation energy", "method": {"name": "r²SCAN+rVV10", "program": "dft", "known_error": "On molecular and organic crystals with hydrogen in our tests, none with a Hubbard U, it put 14 formation energies 0.1 eV per atom below their measured enthalpies, and made volumes 5% too small, on average. Its competing phases and elements may have used any of our builds. Put on one zero, their energies agreed within 0.13 meV per atom in nine of ten, but about one magnetic run in fifty ended in another state."}, "notes": ["The hull is built from a list of measured and predicted phases of these elements, in the same method. Most of those were relaxed by a learned potential and then loosely by DFT, which in a few left the potential's cell as it was.", "In our tests the cohesive energies of 22 transition metals missed by 0.4 eV per atom on average, and a compound carries its elements' errors in proportion.", "The formation energy leaves out zero-point energy, which matters with so much hydrogen, and in our tests those of compounds rich in N–H bonds lay 0.06 to 0.19 eV per atom below their measured enthalpies.", "The cohesive energy is relative to free atoms, and not to free molecules.", "An organic compound can lie far above the hull and still keep, since its bonds change only over high barriers.", "The groups are judged by their atoms' distances, and leave out bonds to metals.", "A label such as C1 counts that element's sites, in the structure's order.", "Our list of phases has no other structure of this formula, so none was compared.", "r²SCAN binds monovalent Cu in oxides too weakly against divalent Cu and the metal, by about 0.1 eV for each Cu atom in our test against measurement. So it makes Cu₂O unstable against CuO and Cu, though the real one is stable.", "Without a U, the gap in r²SCAN+rVV10 of a compound with moments on an open d shell can be several times too narrow.", "r²SCAN+rVV10 can choose the wrong magnetic order, or give one to a crystal that really has none."], "caution": "Some of these results are doubtful; see the notes after them.", "structure": {"cell": {"a": 8.289, "b": 8.825, "c": 9.871, "alpha": 86.71, "beta": 66.51, "gamma": 88.26}, "sites": [["Cu", "1a", 0, 0, 0], ["V", "2i", 0.1773, 0.2169, 0.6071], ["C", "2i", 0.0305, 0.1728, 0.2396], ["C", "2i", 0.0885, 0.3172, 0.0411], ["C", "2i", 0.0977, 0.4064, 0.1467], ["C", "2i", 0.316, 0.8497, 0.042], ["C", "2i", 0.374, 0.4621, 0.6953], ["C", "2i", 0.3739, 0.9296, 0.8158], ["C", "2i", 0.4568, 0.732, 0.3952], ["C", "2i", 0.4685, 0.5123, 0.2971], ["C", "2i", 0.4903, 0.8197, 0.9623], ["O", "2i", 0.0094, 0.6891, 0.4341], ["O", "2i", 0.0819, 0.1485, 0.7746], ["O", "2i", 0.1116, 0.4148, 0.5829], ["O", "2i", 0.1944, 0.0703, 0.4728], ["O", "2i", 0.353, 0.0846, 0.4989], ["N", "2i", 0.0467, 0.1719, 0.1007], ["N", "2i", 0.0614, 0.3127, 0.2707], ["N", "2i", 0.2456, 0.9188, 0.9492], ["N", "2i", 0.3644, 0.6358, 0.3542], ["N", "2i", 0.3827, 0.324, 0.6342], ["N", "2i", 0.476, 0.1292, 0.1803], ["H", "2i", 0.0056, 0.9218, 0.6802], ["H", "2i", 0.0415, 0.3398, 0.3766], ["H", "2i", 0.1089, 0.3455, 0.9281], ["H", "2i", 0.1247, 0.5253, 0.1448], ["H", "2i", 0.2367, 0.828, 0.158], ["H", "2i", 0.2332, 0.6484, 0.3731], ["H", "2i", 0.2569, 0.5318, 0.7284], ["H", "2i", 0.3629, 0.9754, 0.7161], ["H", "2i", 0.3578, 0.1252, 0.2688], ["H", "2i", 0.4061, 0.8383, 0.4457], ["H", "2i", 0.4091, 0.2305, 0.0057], ["H", "2i", 0.4229, 0.4185, 0.2572]], "relaxed_in": "r²SCAN+rVV10", "before_relaxation": {"source": "a measured one from the Crystallography Open Database", "space_group": "P-1", "cell": {"a": 8.36, "b": 8.989, "c": 9.98, "alpha": 87.29, "beta": 66.71, "gamma": 88.05}, "sites": [["Cu", "1a", 0, 0, 0], ["V", "2i", 0.1741, 0.2145, 0.6067], ["C", "2i", 0.0269, 0.1753, 0.2392], ["C", "2i", 0.0894, 0.3129, 0.0427], ["C", "2i", 0.0964, 0.4015, 0.1461], ["C", "2i", 0.317, 0.8512, 0.0374], ["C", "2i", 0.3723, 0.4576, 0.6914], ["C", "2i", 0.3716, 0.9301, 0.8165], ["C", "2i", 0.4608, 0.7335, 0.3982], ["C", "2i", 0.471, 0.516, 0.3044], ["C", "2i", 0.4881, 0.8205, 0.9584], ["O", "2i", 0.0134, 0.6965, 0.433], ["O", "2i", 0.0823, 0.1479, 0.7718], ["O", "2i", 0.106, 0.4096, 0.5836], ["O", "2i", 0.1895, 0.0668, 0.4753], ["O", "2i", 0.3502, 0.0829, 0.4989], ["N", "2i", 0.0463, 0.1708, 0.1016], ["N", "2i", 0.0571, 0.3129, 0.2699], ["N", "2i", 0.245, 0.9202, 0.9477], ["N", "2i", 0.3678, 0.6378, 0.3609], ["N", "2i", 0.3794, 0.3204, 0.6322], ["N", "2i", 0.4795, 0.1286, 0.1818], ["H", "2i", 0.0041, 0.9072, 0.6929], ["H", "2i", 0.0525, 0.341, 0.3546], ["H", "2i", 0.1108, 0.3438, 0.9448], ["H", "2i", 0.1232, 0.5044, 0.135], ["H", "2i", 0.2564, 0.8285, 0.1387], ["H", "2i", 0.2589, 0.651, 0.371], ["H", "2i", 0.2737, 0.5229, 0.7238], ["H", "2i", 0.359, 0.973, 0.7323], ["H", "2i", 0.379, 0.1337, 0.2571], ["H", "2i", 0.4185, 0.8269, 0.4405], ["H", "2i", 0.4313, 0.2264, 0.0071], ["H", "2i", 0.4393, 0.4301, 0.2692]]}}, "values": {"formation_energy_eV_per_atom": -0.318, "energy_above_hull_meV_per_atom": 336, "cohesive_energy_eV_per_atom": 4.72, "band_gap_eV": 2.0, "gap_is_direct": false, "least_direct_gap_eV": 2.21, "density_g_per_cm3": 1.84, "volume_Å3_per_atom": 9.87, "magnetic_order": "ferromagnetic", "kind_of_order_is_decided_in_this_method": false, "net_moment_μB_per_formula_unit": 1.0, "covalent_groups_of_non_metals_per_formula_unit": {"C3H4N2": 6, "O2": 4}, "dimensions_of_bonding": 0, "is_polar": false, "nearest_neighbours_Å": {"N–H": 1.02, "C–H": 1.07, "C–N": 1.32, "O–O": 1.44, "V–O": 1.61, "Cu–N": 1.99}, "neighbours": {"Cu": "4 N (2 at 1.99 and 2 at 2.01 Å) and 2 O at 2.38 Å [CuN₄O₂ octahedron, uneven bonds, angles 87 to 93°]", "V": "5 O (1 at 1.61 and 4 at 1.84 to 1.91 Å) and 1 N at 2.09 Å", "C1, C6 and C7": "1 H at 1.08 Å and 2 N at 1.32 to 1.35 Å (N–C–N 110°)", "C2, C3, C4, C5, C8 and C9": "1 H at 1.07 to 1.08 Å, 1 C at 1.36 to 1.37 Å and 1 N at 1.37 to 1.38 Å (C–C–N 106 to 109°)", "O1, O3, O4 and O5": "1 O at 1.44 to 1.45 Å and 1 V at 1.84 to 1.91 Å (O–O–V 65 to 70°)", "O2": "1 V at 1.61 Å and 1 Cu at 2.38 Å (V–O–Cu 165°)", "N1 and N3": "2 C at 1.32 to 1.38 Å (107° apart) and 1 Cu at 1.99 to 2.01 Å", "N2, N4 and N6": "1 H at 1.02 to 1.03 Å and 2 C at 1.34 to 1.37 Å (C–N–C 108°)", "N5": "2 C at 1.33 and 1.38 Å (107° apart) and 1 V at 2.09 Å", "H1, H3, H4, H5, H7, H8, H10, H11 and H12": "1 C at 1.07 to 1.08 Å", "H2 and H6": "1 N at 1.03 Å, facing 1 O at 1.74 to 1.75 Å (N–H···O 158 to 169°)", "H9": "1 N at 1.02 Å, facing 1 O at 1.97 Å (N–H···O 156°)"}, "shortest_distances_of_other_pairs_Å": {"Cu–V": 3.95}, "lowest_mixture_of_other_formulas": [{"formula": "NH4CH2O2N", "space_group": "Ibam", "share_of_atoms": 0.492, "formation_energy_eV_per_atom": -0.731, "structure_is_from": "the Materials Project"}, {"formula": "C3H6N6", "space_group": "P2_1/c", "share_of_atoms": 0.199, "formation_energy_eV_per_atom": -0.23}, {"formula": "C", "share_of_atoms": 0.184}, {"formula": "V3O5(OH)", "space_group": "P2_1/c", "share_of_atoms": 0.1, "formation_energy_eV_per_atom": -2.485, "structure_is_by_analogy": true}, {"formula": "Cu", "share_of_atoms": 0.015}, {"formula": "N2", "space_group": "P4_2/mnm", "share_of_atoms": 0.01, "formation_energy_eV_per_atom": -0.047, "structure_is_from": "the Materials Project"}], "energy_above_that_mixture_meV_per_atom": 336}, "measured": ["Measured at 150 K: a = 8.360 Å, b = 8.989 Å, c = 9.980 Å, α = 87.29°, β = 66.71° and γ = 88.05° (Inorganic chemistry, 2014; COD 4338317). The relaxed volume is 3.9% smaller. In the measured cell, the relaxed fractional coordinates put every atom but H within 0.10 Å of its measured place, and every H within 0.25 Å. A measured place of H is often rough, above all where it was found with X-rays, which hardly see H and put it too near the atom that it is bonded to."], "notes_on_the_results": {"notes": ["DFT reaches this structure both by itself and after a learned potential has taken the relaxation's first steps. No distortion of lower symmetry was looked for, except any that an order of spins or orbitals brings, so the crystal may be unstable against one.", "Through its 2 O and 4 N, Cu shares corners with 2 V. Through its 5 O and 1 N, V shares a corner with 1 Cu. That count leaves out C.", "The strongest bonds, judged by their lengths, form separate CuV₂C₁₈O₁₀N₁₂H₂₄ groups, and the shortest contact between those is O–H at 1.74 Å. Between atoms other than H it is O–N at 2.73 Å.", "The formation energy is relative to fcc Cu, bcc V, graphite, O₂ molecules, N₂ molecules and H₂ molecules.", "The magnetic order is undecided, since the lowest states are too close to rank with confidence. The spins lie 8.3 Å or more apart and hardly couple, so they would be paramagnetic at all but the lowest temperatures.", "The band gap runs from the top of the valence bands at Γ in the majority spin to the bottom of the conduction bands at the zone-boundary point k = (0.5, 0, 0) in the other. The least direct gap within one spin lies at the zone-boundary point k = (0, 0.5, 0). Here k is in the reciprocal axes of the conventional cell."]}, "run_times": {"relaxation_and_ground_state": ["The learned potential PET-OMat, first guess at the structure, which DFT may not use (67 atoms): 44 s on 4 vCPUs (AMD EPYC).", "r²SCAN+rVV10 single point, 16 runs: from 6 s (67 atoms, 12 k-points, light settings) to 42 s (134 atoms, 6 k-points, spin-polarised, light settings) on 16 vCPUs, summing to 5.2 min.", "r²SCAN+rVV10 relaxation, 6 runs (spin-polarised): from 36 s (67 atoms, 18 k-points, 2 steps) to 1.9 min (67 atoms, 12 k-points, 16 steps) on 16 vCPUs, summing to 7.6 min.", "r²SCAN+rVV10 single point with band energies, 2 runs (67 atoms, 80 k-points, spin-polarised): 55 s (bands at 36 k-points) and 68 s (bands at 70 k-points) on 16 vCPUs (AMD EPYC).", "Together these used 4.0 vCPU-hours."]}}